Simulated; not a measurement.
{"what": "Modifying a surface, as before an etch: O replaced by 2 Br, on bare wurtzite ZnO(10-10)", "coverage": "1 exchange in the cell, which is 0.7 per nm², or 1/8 for each (1×1) cell of the unreconstructed face", "series": "The coverage changes, through 1, 2, 4, 6 and 8 in the cell.", "method": "Plane-wave PAW DFT in our DFT code, with a smooth cutoff centred on 570 eV, a Γ-centred 2×2 mesh, a dipole correction, and Gaussian smearing of 0.02 eV, extrapolated to zero. Slabs and gases were relaxed in r²SCAN+rVV10. RPBE, rev-vdW-DF2 and HSE06 are single points on the r²SCAN+rVV10 structures and lattice, and of those only rev-vdW-DF2 has dispersion. The cell keeps the untreated lattice, so a modified layer can be strained. Energies have no zero-point, thermal or spin–orbit terms, and none is a barrier. Each slab's energy had a search for lower electronic states, spin-polarised ones included (a lighter one in HSE06). Each gas is the lowest of a few shapes, in each functional's own lowest spin, which needn't be the measured ground state.", "starting_surface": "Zn₆₄O₆₄, over 134.1 Å². The slab was cut from the bulk crystal, with 4 bilayers, of which the lowest 2 are held. Its back is bare and relaxed.", "search": "Basin hopping with short anneals, on the learned potentials PET-MAD-XS and PET-MAD-S (1.6), which have no spin, tried 6,442 structures, with the added atoms on the surface, in its bonds and beneath it. The lowest structures with other added elements were also tried here, first on a learned potential. The surface's own atoms could move, but none was added or lost beyond the exchange, which fixes only the net composition. A structure didn't count if a molecule had come off, if two like added atoms had bonded, if one lay among the held atoms, or if it stood over 6 Å above the starting top. DFT calculated 10 of them and relaxed 6, with PET-MAD-S choosing the optimiser's steps. The lowest in this cell needn't be the real surface's form, nor one that it can reach.", "known_errors": "This surface's values haven't been checked against measurements. On elemental metals, r²SCAN+rVV10 overbound 14 measured adatoms by a mean 12% of their bonds (0.41 eV), and RPBE erred by 5%. Against nine measured enthalpies of reactions among main-group gases, the bare electronic energies were off by a mean 2% (0.16 eV) in r²SCAN+rVV10, 8% in RPBE, 5% in rev-vdW-DF2 and 2% in HSE06. Against four of tungsten's fluorides, which also lack spin–orbit coupling, r²SCAN+rVV10 overbound by a mean 7% (0.9 eV). Removal energies haven't been checked against measurements, and aren't etch rates. They can jump by several eV between coverages, with how well the hole heals. Of about 1,600 whose remaining atoms another calculation also reached, a fifth were over 10% lower with the rest in its lowest known form. RPBE's removal energies can be far below the others'. In one test each on Si, TiN and HfO₂, relaxing the slabs in RPBE at its own volume raised them by 1, 5 and 19% (up to 0.65 eV), which closed under a fifth of that difference. A second search, twice as hard and from another seed, ended over 0.05 eV a cell above or below the first in 3 of 78 plain overlayers, and in 33 of 76 rebuilt layers. Those 33 differed by a median 3% of the mean reaction energy (0.04 eV), and four by over 10%. On the same structures and one k-point, VASP differed from our DFT code by a mean 0.7% in both 173 reaction energies (0.01 eV) and 100 removal energies (0.03 eV).", "lowest_structure_in_r²SCAN+rVV10": "The added atoms lie on the surface, and break none of its back bonds. New bonds among the surface's own atoms: 1 Zn–O.", "reaction_energies_eV (negative is downhill)": [{"reaction": "O(surface) + 2 HBr(g) → 2 Br(surface) + H₂O(g)", "mean_from_the_starting_surface": {"r²SCAN+rVV10": -2.79, "RPBE": -2.08, "rev-vdW-DF2": -2.5, "HSE06": -2.52}, "methods_on_its_sign": "they agree"}, {"reaction": "O(surface) + Br₂(g) → 2 Br(surface) + 1/2 O₂(g)", "mean_from_the_starting_surface": {"r²SCAN+rVV10": -1.35, "RPBE": -0.67, "rev-vdW-DF2": -0.96, "HSE06": -0.99}, "methods_on_its_sign": "they agree"}], "taking_off_an_atom": {"about": "The energy to take one atom of the surface into the gas, alone or with ligands from within 5 Å. PET-MAD-S ranked up to 12 unlike atoms that have enough within that reach, mostly with only their own and the nearest others, and DFT relaxed what the easiest of those left behind. That had no further search, so each value is an upper bound on its reaction's energy in this cell. A lone atom was taken from a modified site. Bonds and moves are net changes, since a like atom can drop into the hole. Only these products were tried.", "from_this_surface": [{"leaves_as": "ZnBr₂(g)", "its_unpaired_electrons_in_r²SCAN+rVV10": 0, "energy_eV": {"r²SCAN+rVV10": 3.85, "RPBE": 1.64, "rev-vdW-DF2": 3.08, "HSE06": 2.86}, "methods_on_the_sign": "they agree", "bonds_cut": {"Zn–O": 3, "Zn–Br": 4}, "its_ligands": "It had 1 of its 2 ligands, and took 1 from other atoms.", "atoms_tried": 5, "largest_move_of_the_rest_Å": 0.49}]}, "the_modified_layer": {"about": "All in r²SCAN+rVV10, as means over each group. For the surface's own atoms, two numbers are the values before and after the modification. Bonds are judged by distance. A back bond joins two of the starting surface's atoms, other than H and terminal groups, and counts as broken once it's 25% longer or another atom has gone into it. ICOHP (more negative for a stronger covalent bond, and not a bond energy) and the bond order ICOBI come from our DFT code's own, still provisional projection, and compare only between bonds of the same elements. Bader's charges are left out where their basins are in doubt. Löwdin's depend on the projection, and show only trends.", "added_atoms": [{"atoms": "1 Br, bonded to 3 Zn", "height_over_those_Å": 1.36, "Bader_charge_e": -0.54, "Löwdin_charge_e": -0.52, "Br–Zn": {"length_Å": 2.562, "range_Å": [2.53, 2.6], "ICOHP_eV": -1.29, "ICOBI": 0.21}}, {"atoms": "1 Br, bonded to 2 Zn", "height_over_those_Å": 1.95, "Bader_charge_e": -0.55, "Löwdin_charge_e": -0.55, "Br–Zn": {"length_Å": 2.499, "range_Å": [2.46, 2.54], "ICOHP_eV": -1.59, "ICOBI": 0.29}}], "lowest_and_highest_added_atom_over_the_starting_top_Å": [0.73, 2.0], "mean_distance_to_the_nearest_like_added_atom_Å": {"Br": 3.86}, "the_surface's_atoms": [{"atoms": "5 Zn, bonded to 1 Br of the added atoms", "rise_Å": 0.18, "Bader_charge_e": [1.26, 1.24], "change_of_Löwdin_charge_e": -0.03, "back_bonds_an_atom": {"before": 3.4, "kept": 2.8, "lost_in_the_exchange": 0.6, "new": {"O": 0.2}}, "kept_back_bonds": {"to": "O", "length_Å": [1.929, 1.957], "ICOHP_eV": [-2.19, -2.04], "ICOBI": [0.285, 0.266]}}], "broken_back_bonds_in_the_cell": 0}, "levels_eV": {"about": "The edges are the highest filled and lowest empty levels on the mesh, from the vacuum over the top face. The whole slab's are often states of its untreated back. They are a thin slab's, which may be surface states, and aren't the bulk's ionisation energy or electron affinity.", "edges": {"r²SCAN+rVV10": {"before": {"whole_slab": [-5.91, -4.65]}, "after": {"whole_slab": [-6.19, -4.89]}}, "HSE06": {"before": {"whole_slab": [-6.7, -4.17]}, "after": {"whole_slab": [-7.02, -4.45]}}}, "rise_of_the_vacuum_level_over_the_held_atoms'_potential": {"r²SCAN+rVV10": 0.26, "RPBE": 0.27, "rev-vdW-DF2": 0.22, "HSE06": 0.3}}, "other_structures": {"others_that_r²SCAN+rVV10_relaxed_to_within_0.01_to_0.2_eV_a_cell": 1, "some_with_other_sites_or_bonds (which needn't be the next lowest)": [{"r²SCAN+rVV10_energy_above_this_one_eV_a_cell": 0.32, "added_atoms": "1 Br bonded to 1 Zn; 1 Br bonded to 3 Zn. Broken bonds of the surface's own: 0. New ones: 1."}]}, "structure": {"about": "Relaxed in r²SCAN+rVV10, in Cartesian Å, and without its 64 deepest atoms.", "cell": [[12.903, 0.0, 0.0], [0.0, 10.392, 0.0], [0.0, 0.0, 29.0]], "added": ["Br 9.54 7.52 13.32", "Br 8.07 4.19 12.05"], "others": ["Zn 11.16 7.82 11.38", "Zn 8.18 8.10 11.36", "O 4.81 9.68 11.35", "O 1.61 4.55 11.33", "O 1.62 9.74 11.32", "O 11.29 4.55 11.30", "O 4.83 4.62 11.29", "O 11.32 9.69 11.29", "O 8.06 10.08 11.19", "Zn 8.07 1.79 11.18", "Zn 4.83 7.86 11.02", "Zn 1.55 7.93 11.00", "Zn 1.61 2.73 10.99", "Zn 4.84 2.80 10.98", "Zn 11.29 2.74 10.97", "Zn 3.22 10.36 10.52", "Zn 0.01 5.19 10.52", "Zn 0.01 10.33 10.50", "O 6.58 7.22 10.49", "Zn 3.19 5.17 10.48", "Zn 6.41 5.26 10.47", "O 12.80 7.15 10.46", "Zn 9.78 5.28 10.43", "O 3.24 1.94 10.37", "Zn 6.30 10.26 10.36", "O 3.19 7.14 10.36", "O 0.01 1.92 10.36", "Zn 9.83 10.25 10.32", "O 6.35 1.88 10.32", "O 9.76 1.86 10.29", "O 9.59 7.18 10.26", "O 6.47 4.58 8.61", "O 9.66 4.54 8.58", "O 0.00 4.54 8.56", "O 3.23 9.74 8.56", "O 0.01 9.73 8.54", "O 3.23 4.53 8.54", "Zn 12.85 7.77 8.53", "Zn 6.49 7.74 8.51", "O 6.44 9.70 8.48", "Zn 6.46 2.60 8.48", "Zn 9.67 2.58 8.46", "Zn 0.01 2.58 8.45", "Zn 3.23 2.57 8.45", "Zn 3.22 7.79 8.45", "O 9.68 9.72 8.43", "Zn 9.68 7.76 8.42", "Zn 1.61 10.34 7.65", "Zn 1.61 5.17 7.64", "Zn 11.30 5.15 7.64", "Zn 4.84 5.16 7.64", "Zn 8.08 5.16 7.62", "Zn 4.82 10.37 7.62", "Zn 8.05 10.37 7.62", "Zn 11.33 10.37 7.62", "O 4.86 7.13 7.59", "O 1.58 7.15 7.59", "O 8.05 1.95 7.57", "O 4.85 1.95 7.56", "O 1.62 1.93 7.56", "O 11.29 1.95 7.56", "O 11.30 7.11 7.55", "O 8.05 7.12 7.54"]}, "run_times": ["r²SCAN+rVV10 relaxation of the starting surface in our DFT code, with other functionals' single points (128 atoms): 846 s on 16 vCPUs (AMD EPYC).", "r²SCAN+rVV10 relaxations of a gas in our DFT code, with other functionals' single points, 5 runs (2 to 3 atoms): 143 to 800 s each on 8 vCPUs (AMD EPYC).", "relaxations with the treatment undone, on the learned potential PET-MAD-S (1.6): 116 s on 16 vCPUs (AMD EPYC).", "HSE06 single points in our DFT code, from r²SCAN+rVV10's states, 2 runs (128 to 129 atoms): 46 to 68 s each on one H200.", "basin hopping on the learned potentials PET-MAD-XS and PET-MAD-S (1.6), 2 runs (129 atoms): 1,225 to 1,236 s each on 16 vCPUs (AMD EPYC).", "r²SCAN+rVV10 relaxations of a coverage's candidates in our DFT code, with other functionals' single points (129 atoms): 1,429 s on 16 vCPUs (AMD EPYC).", "relaxations with a learned potential, and not DFT (129 atoms): 1 s on one shared H100.", "r²SCAN+rVV10 relaxations of the surfaces that products leave behind, in our DFT code, with other functionals' single points (126 atoms): 501 s on 16 vCPUs (AMD EPYC)."]}